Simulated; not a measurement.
{"formula": "Ca2Pd3O8", "space_group": "R-3m", "property": "refractive index and optical absorption", "method": {"name": "r²SCAN by independent particles, moved to HSE06's gap, without excitons, local fields, phonons or spin–orbit coupling", "program": "dft", "known_error": "In our tests on 54 crystals with direct gaps over 1.2 eV, it missed the refractive index measured below the gap by 3% on average, while Abbe numbers were about a quarter too high, and absorption near the edge was often only half the measured."}, "notes": ["If this gap lies between the filled and the empty d levels of Pd, excitations within that shell can absorb light far below it.", "The onsets share the error of HSE06's gap. We have no test on such crystals, and in our tests on nine compounds of Pd, Pt or Ir without moments, none an oxide, fluoride or chloride, HSE06 missed the measured gap by 0.3 eV on average, either way.", "Coordinates of k are in the reciprocal axes of the conventional cell.", "The remaining notes are on the crystal's structure and ground state.", "In our tests on compounds of Rh, Ir, Pd, Pt or Au with oxygen or a halogen, the gap in r²SCAN was typically 30 to 50% narrower than HSE06's, which may itself be too wide."], "caution": "Some of these results are doubtful; see the notes after them.", "values": {"refractive_index_at_long_wavelengths": 2.39, "electronic_permittivity": 5.71, "refractive_index_at_589_nm": 2.53, "refractive_index_at_589_nm_by_polarisation": {"across c": 2.61, "along c": 2.36}, "birefringence_at_long_wavelengths": 0.229, "birefringence_at_589_nm": 0.256, "abbe_number": 12, "onset_of_direct_absorption_at_1_per_μm_eV": 2.89, "onset_above_band_gap_eV": 0.11, "onset_of_direct_absorption_at_10_per_μm_eV": 3.53, "direct_absorption_at_589_nm_per_μm": 0, "efficiency_of_an_ideal_solar_cell_0.5_μm_thick_by_direct_absorption_percent": 5.1}, "structure": {"cell": {"a": 6.118, "c": 15.475}, "sites": [["Ca", "6c", 0, 0, 0.3531], ["Pd", "9d", 0.5, 0, 0.5], ["O", "6c", 0, 0, 0.103], ["O", "18h", 0.1499, 0.8501, 0.2375]], "relaxed_in": "r²SCAN", "starting_structure": "a guess, made by putting other elements into another crystal's structure, and relaxing or resizing it with learned potentials"}, "ground_state": {"method": "r²SCAN", "program": "dft", "energy_above_hull_meV_per_atom": 0, "magnetic_order": "none"}, "notes_on_the_results": {"notes": ["Every transition is moved up by 1.52 eV, which makes the least direct gap 2.82 eV, as in HSE06. The band gap in HSE06 is 2.78 eV, and without phonons nothing is absorbed between the two.", "The transition across r²SCAN's least direct gap, at a point near k = (0, 0.38, 0.1), is weak: its Kane energy 2|p|²/m is 0.01 eV, as a mean over polarisations (0.01 across c and 0.02 along c). The first transition at that point whose mean Kane energy is 1 eV or more lies 2.61 eV higher.", "Some polarisation reaches 1 per μm at 2.85 eV, and at 3.06 eV all of them do, a spread of 0.21 eV. By axis, it is first reached at 3.06 eV across c and 2.85 eV along c.", "Up to 10 eV, the mean ε₂, smoothed, has a peak of 11 at 5.2 eV.", "Sunlight (AM1.5G) offers 3.3 mA/cm² above the band gap of 2.78 eV, of which a film 500 nm thick on a mirror, with no reflection at its front, absorbs 2.2. With only the radiative loss of a perfect absorber with that gap, a film's efficiency would be 5.1%. That is as uncertain as the absorption near the edge.", "The shift exceeds the gap that it corrects, so the strength of the absorption near the edge is uncertain.", "The remaining notes are on the crystal's structure and ground state.", "Learned potentials relaxed some other structures of this formula and put them higher, and DFT didn't calculate them, so one may still be lower."]}, "run_times": {"this_property": ["HSE06 single point with band energies (13 atoms, 108 k-points, bands at 3 k-points): 30 s on 16 vCPUs (AMD EPYC).", "r²SCAN single point with independent-particle optics, 2 runs (13 atoms, 100 k-points): 9 s (1 k-point for the optics, 42 empty bands) and 2.5 min (63 empty bands) on 4 vCPUs (AMD EPYC).", "Together these used 19 vCPU-minutes."]}}